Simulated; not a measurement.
{"material": "P6₃/mmc TaS₂(0001) on I4₁md TaAs(001)", "family": "joints between two conductors", "design": {"substrate": "TaAs", "film": "TaS2", "fit": 1}, "method": "One abrupt interface between two stoichiometric slabs in vacuum, at 0 K, with the film strained to the substrate. Indices are on the axes of each space group's standard setting. Each crystal was relaxed beforehand in r²SCAN+rVV10 in VASP. The learned potential PET-MAD ranked its faces and endings, and with D3 chose the arrangement, and but for magnetic metals and some other magnets set the film's thinning and inner displacements and each slab's far face, which DFT holds as they are. On earlier builds of our DFT code (PAW, 480 eV, dipole correction), r²SCAN+rVV10 first relaxed up to 6 Å on each side of the interface, and the same atoms of each slab alone, for up to three pairs of endings. The reported pair is the one that then had the highest work of separation less the cost of its two cuts, which is the potential's less what the bare slabs gain in DFT. The (001) of TaAs is cut with its metal outermost. Wherever its bare slab's outer plane isn't yet wholly of As, the method starts that slab again with its outer bilayer slid and turned over, so that each Ta lies over an atom of As in the next bilayer, and each As over one of Ta. The film is then joined to the substrate again. PET-MAD, with D3, tries 48 placings of the two relaxed slabs as rigid bodies, and r²SCAN+rVV10 relaxes the best. That cell ends 0.36 J/m² above the first, so the first is reported. In the reported joined cell, TaAs's outer plane is still wholly of Ta. The other bare slab is the search's own, and may not be its lowest.", "check_against_measurements": {"summary": "The works were compared with published values for 30 pairs. The 6 pairs of solid elements, whose values rest on estimated surface energies, were 0.27 J/m² off (root mean square), but the 24 of a metal on a carbide, nitride or boride, mostly measured as liquid drops and then raised by 28% (the median by which the solid metals' calculated surface energies exceed their liquids' measured surface tensions), were 1.3 J/m² too high on average, and their differences hardly beat predicting none (1.15 against 1.26 J/m²). The work functions of 41 faces, nearly all of elements, were 0.31 eV off, and 0.11 eV too low on average. Works between other compounds, and the distance, are unchecked. About a fifth of the library was added after this comparison: most of its magnets, ordered alloys and semimetals, every crystal of over 24 atoms, and those with Pr, Nd or a noble gas.", "properties": {"work of separation": {"bar": "missed, with an error in a change of 1.18 J/m², against a bar of 0.45 and 1.44 for predicting no change", "least_change_taken_as_resolved": "1.45 J/m²"}, "contact potential": {"bar": "missed, with an error in a change of 0.41 eV, against a bar of 0.30 and 0.82 for predicting no change", "least_change_taken_as_resolved": "0.45 eV"}}}, "warnings": ["Nothing tests how far the two crystals would react in time, or whether this interface could be grown. Other faces, endings or oxygen contents can give very different values."], "caution": "Some of these results are doubtful; see the notes after them.", "substrate": {"formula": "TaAs", "space_group": "I4_1md", "lattice_lengths_A": [3.437, 3.437, 11.67], "face": "(001)", "cells_in_the_ending": 1, "outer_planes_before_relaxing": "Ta, As at 1.0 Å, Ta at 2.9 Å", "on_the_relaxed_bare_face": "each element's outermost atom lies at a depth of 0.0 Å for As and 1.1 Å for Ta", "bare_work_function_eV": 4.34}, "film": {"formula": "TaS2", "space_group": "P6_3/mmc", "lattice_lengths_A": [3.322, 3.322, 12.152], "face": "(0001)", "cells_in_the_ending": 1, "outer_planes_before_relaxing": "S, Ta at 1.6 Å", "on_the_relaxed_bare_face": "each element's outermost atom lies at a depth of 0.0 Å for S and 1.5 Å for Ta", "note": "The lattice lengths are the unstrained crystal's, and the bare levels the strained film's.", "bare_work_function_eV": 6.15}, "fit": "6 cells of TaS₂(0001) on 5 of TaAs(001), with [11-20] along [010], in 59.1 Å² and 76 atoms; the film is strained by +3.5% and −0.4% in the plane and −1.3% along its normal", "values": {"work_of_separation_J_per_m2": 0.9, "shortest_distance_across_A": 2.4, "contact_potential_eV": 1.8}, "standard_errors": {}, "definitions": {"work_of_separation_J_per_m2": "The energy to part the interface into two relaxed slabs, with the film still strained.", "shortest_distance_across_A": "The shortest distance between an atom of the substrate and one of the film.", "contact_potential_eV": "The film's work function less the substrate's, on the bare faces that join."}, "search": ["the learned potential PET-MAD, with D3's dispersion, relaxed 32 placings, and has a work of separation of 2.44 J/m² for this one, against its own bare slabs", "TaAs ends, before relaxing and in one cell of its face, in Ta, As at 1.0 Å, Ta at 2.9 Å", "TaS₂ ends, before relaxing and in one cell of its face, in S, Ta at 1.6 Å"], "other_endings": [], "bonding": "shortest distance across 2.40 Å (S–Ta, the film's atom first); contacts within 1.17 times their covalent radii and 0.7 Å of both atoms' shortest: S–Ta 16.9 per nm² at 2.40–2.73 Å", "structure": {"cell_A": [[3.437, 0.0, 0.0], [0.0, 17.187, 0.0], [0.0, 0.0, 34.56]], "symbols": "As Ta As Ta As Ta As Ta As Ta As Ta As Ta As Ta As Ta As Ta As Ta As Ta As Ta As Ta As Ta As Ta As Ta As Ta As Ta As Ta S Ta S S Ta S S Ta S S Ta S S Ta S S Ta S S Ta S S Ta S S Ta S S Ta S S Ta S S Ta S", "substrate_atoms": 40, "positions_from_the_learned_potential_A": [[0.0, 1.71, 6.83], [1.73, 3.43, 7.79], [0.0, 17.18, 9.79], [1.72, 1.72, 10.78], [1.72, 0.01, 12.7], [3.44, 1.72, 13.66], [1.72, 1.67, 15.6], [3.44, 3.41, 16.25], [0.0, 5.15, 6.83], [1.73, 6.86, 7.79], [0.0, 3.44, 9.79], [1.72, 5.15, 10.78], [1.72, 3.44, 12.71], [3.44, 5.17, 13.65], [1.72, 5.18, 15.58], [3.44, 6.67, 16.85], [0.0, 8.58, 6.83], [1.73, 10.3, 7.79], [0.0, 6.87, 9.79], [1.72, 8.59, 10.78], [1.72, 6.92, 12.75], [0.0, 8.59, 13.82], [1.72, 8.56, 15.83], [3.44, 10.46, 16.73], [0.0, 12.02, 6.83], [1.73, 13.74, 7.79], [0.0, 10.31, 9.79], [1.72, 12.03, 10.78], [1.72, 10.27, 12.75], [0.0, 12.01, 13.66], [1.72, 12.02, 15.59], [0.0, 13.79, 16.24], [0.0, 15.46, 6.83], [1.73, 17.18, 7.79], [0.0, 13.75, 9.79], [1.72, 15.47, 10.78], [1.72, 13.74, 12.71], [0.0, 15.48, 13.64], [1.72, 15.55, 15.58], [0.0, 0.01, 16.58], [1.72, 13.31, 27.73], [1.72, 15.24, 26.18], [1.72, 13.31, 24.66], [3.43, 14.16, 21.67], [1.72, 15.07, 20.15], [3.43, 14.09, 18.62], [3.44, 10.45, 27.73], [3.44, 12.37, 26.18], [0.0, 10.45, 24.66], [1.72, 11.33, 21.72], [3.44, 12.21, 20.19], [1.72, 11.11, 18.62], [1.72, 7.58, 27.73], [1.72, 9.51, 26.18], [1.72, 7.58, 24.66], [0.0, 8.42, 21.81], [1.72, 9.33, 20.32], [3.44, 8.52, 18.64], [3.44, 4.72, 27.73], [3.44, 6.64, 26.18], [0.0, 4.72, 24.66], [1.72, 5.59, 21.71], [0.0, 6.58, 20.22], [1.72, 5.7, 18.6], [1.72, 1.85, 27.73], [1.72, 3.78, 26.18], [1.72, 1.86, 24.66], [3.44, 2.71, 21.63], [1.72, 3.73, 20.16], [3.44, 2.85, 18.6], [3.44, 16.18, 27.73], [3.44, 0.91, 26.18], [0.0, 16.18, 24.66], [1.72, 17.08, 21.55], [3.44, 0.83, 20.03], [1.72, 16.95, 18.47]], "relaxed_positions_A": [[0.0, 1.71, 6.83], [1.73, 3.43, 7.79], [0.0, 17.18, 9.79], [1.72, 1.72, 10.78], [1.72, 0.0, 12.72], [3.44, 1.72, 13.7], [1.72, 1.7, 15.63], [3.44, 3.47, 16.38], [0.0, 5.15, 6.83], [1.73, 6.86, 7.79], [0.0, 3.44, 9.79], [1.72, 5.15, 10.78], [1.72, 3.43, 12.71], [3.44, 5.18, 13.64], [1.72, 5.18, 15.57], [3.44, 6.65, 16.86], [0.0, 8.58, 6.83], [1.73, 10.3, 7.79], [0.0, 6.87, 9.79], [1.72, 8.59, 10.78], [1.72, 6.92, 12.75], [0.0, 8.59, 13.86], [1.72, 8.57, 15.87], [3.44, 10.47, 16.77], [0.0, 12.02, 6.83], [1.73, 13.74, 7.79], [0.0, 10.31, 9.79], [1.72, 12.03, 10.78], [1.72, 10.26, 12.76], [0.0, 12.01, 13.66], [1.72, 12.02, 15.59], [0.0, 13.75, 16.33], [0.0, 15.46, 6.83], [1.73, 17.18, 7.79], [0.0, 13.75, 9.79], [1.72, 15.47, 10.78], [1.72, 13.75, 12.72], [0.0, 15.48, 13.69], [1.72, 15.54, 15.64], [0.0, 0.04, 16.67], [1.72, 13.25, 27.78], [1.72, 15.17, 26.24], [1.72, 13.25, 24.71], [3.44, 14.13, 21.78], [1.72, 15.07, 20.27], [3.44, 14.05, 18.75], [3.44, 10.38, 27.78], [3.44, 12.31, 26.24], [0.0, 10.39, 24.71], [1.72, 11.28, 21.8], [3.44, 12.16, 20.29], [1.72, 11.13, 18.68], [1.72, 7.52, 27.78], [1.72, 9.44, 26.24], [1.72, 7.52, 24.71], [0.0, 8.4, 21.85], [1.72, 9.31, 20.34], [3.44, 8.52, 18.68], [3.44, 4.65, 27.78], [3.44, 6.58, 26.24], [0.0, 4.66, 24.71], [1.72, 5.55, 21.75], [0.0, 6.56, 20.28], [1.72, 5.68, 18.64], [1.72, 1.79, 27.78], [1.72, 3.71, 26.24], [1.72, 1.79, 24.71], [3.44, 2.7, 21.68], [1.72, 3.69, 20.18], [3.44, 2.7, 18.66], [3.44, 16.11, 27.78], [3.44, 0.85, 26.24], [0.0, 16.12, 24.71], [1.72, 17.05, 21.71], [3.44, 0.76, 20.17], [1.72, 16.89, 18.59]], "largest_force_eV_per_A": 0.051}, "notes_on_the_results": {"warnings": ["TaAs has few states at its Fermi level, which its faces, strain or doping can therefore move, and it's calculated without spin–orbit coupling.", "Alone, the slab of TaAs has rearranged, moving an atom of Ta by 2.1 Å. Its bare levels are that slab's, and the work is measured against it.", "The new slab is one more start, and not a search of the face's reconstructions, and the second joined cell is one more placing. A lower joined cell would have a higher work, and could have another line-up and dipole. The comparison with measurements had each search's own bare slabs and joined cell, so it doesn't test a work that is found this way."]}, "run_times": ["structure search with the learned potential PET-MAD and D3 (76 atoms): 143 s on 16 vCPUs (Intel Xeon).", "r²SCAN+rVV10 relaxation of a slab in our DFT code, 3 runs (36 to 76 atoms): 94 to 483 s each on 16 vCPUs (Intel Xeon).", "r²SCAN+rVV10 single point of a slab in our DFT code (76 atoms): 188 s on 60 vCPUs (Intel Xeon).", "r²SCAN+rVV10 single point of a slab in our DFT code, 2 runs (36 to 40 atoms): 148 to 183 s each on 16 vCPUs (Intel Xeon).", "r²SCAN+rVV10 single point of a slab in our DFT code, 4 runs (40 to 76 atoms): 101 to 318 s each on 16 vCPUs (AMD EPYC, Intel Xeon).", "r²SCAN+rVV10 single point of a slab in our DFT code (36 atoms): 103 s on 8 vCPUs (AMD EPYC).", "r²SCAN+rVV10 relaxation of a slab in our DFT code (40 atoms): 124 s on 8 vCPUs (AMD EPYC).", "search of a film's placings with the learned potential PET-MAD and D3 (76 atoms): 49 s on 16 vCPUs (AMD EPYC).", "r²SCAN+rVV10 relaxation of a slab in our DFT code (76 atoms): 215 s on 16 vCPUs (Intel Xeon)."]}